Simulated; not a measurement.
{"formula": "LaNiPO", "space_group": "P4/nmm", "property": "optical response and colour of a metal", "method": {"name": "r²SCAN", "program": "dft", "known_error": "In our tests on 21 metals, its reflectance near 633 nm missed the measured one by 4 percentage points in the median, but by 19 to 28 in copper, TiN and AuAl₂, and in an earlier test by 38 in VN."}, "notes": ["The spectrum is that of independent particles, without local fields or spin–orbit coupling. The free electrons' damping isn't calculated, but taken as 0.1 eV. The transitions between bands are smeared by 0.1 eV, and their lifetimes, which would smooth peaks and dips, are left out.", "A reflectance is a flat surface's at normal incidence, and the colour is that of its mirror reflection in daylight. They and ε are means over polarisations. The film is free-standing and has that mean ε, and the sunlight is AM1.5G. The sphere is far smaller than the wavelength, and a value for a range is a mean over photon energy. The dip is the lowest clear local minimum from 390 to 750 nm, and its place is only rough.", "r²SCAN misplaces the f levels of La, so the transitions from or to them are unreliable.", "The lowest plasmon is taken as the first energy at which ε₁ rises through zero with an ε₂ under 2, or under 5 if that zero is sharp. The strongest peak of energy loss can lie far higher."], "structure": {"origin_choice": 2, "cell": {"a": 4.014, "c": 8.228}, "sites": [["La", "2c", 0.25, 0.25, 0.3482], ["Ni", "2a", 0.75, 0.25, 0], ["P", "2c", 0.25, 0.25, 0.8783], ["O", "2b", 0.75, 0.25, 0.5]], "relaxed_in": "r²SCAN", "starting_structure": "a calculated one from the Materials Project"}, "values": {"unscreened_plasma_energy_of_free_electrons_eV": 4.0, "least_unscreened_plasma_energy_over_polarisations_eV": 0.4, "polarisation_of_plasmon_and_onset": "across c", "lowest_plasmon_eV": 1.3, "interband_onset_eV": null, "width_of_clear_window_above_plasmon_eV": 0.0, "reflectance_percent": {"450 nm": 28, "550 nm": 26, "633 nm": 31, "650 nm": 34}, "permittivity_at_633_nm": {"ε1": 3.7, "ε2": 4.7}, "dip_in_reflectance": {"wavelength_nm": 570, "reflectance_percent": 25}, "interband_ε2": {"0.5 eV": 1.5, "0.75 eV": 0.4, "1 eV": 0.47, "1.25 eV": 0.82, "1.5 eV": 5.0, "2 eV": 4.4, "3 eV": 5.8, "5 eV": 4.9}, "colour_CIELAB": {"L*": 59, "a*": 3, "b*": -2, "C*": 4}, "sunlight_absorbed_by_an_opaque_piece_percent": 60, "daylight_through_a_10_nm_film_percent": 57, "width_of_hyperbolic_range_eV": 0.94, "absorption_of_a_small_sphere_in_water_um2_per_um3": {"400 to 700 nm": 16, "700 to 1350 nm": 11}, "mean_interband_ε2_from_800_to_2500_nm": 1.3}, "ground_state": {"method": "r²SCAN", "program": "dft", "energy_above_hull_meV_per_atom": 0, "magnetic_order": "none"}, "notes_on_the_results": {"notes": ["The free electrons' plasma energy is 4.00 eV (4.9 across c and 0.4 along c). The plasmon is given for light polarised across c, where the crystal conducts best. With the transitions between bands, the lowest plasmon lies at 1.30 eV, where that polarisation's ε₁ rises through zero and ε₂, with the free electrons' part, is 2.8. With such a loss a zero counts only if its width is under a fifth of its energy, and this one's width is 0.15 eV, which depends on the assumed damping. By axis, the lowest plasmons are: 1.30 eV across c and none under 8 eV (a zero at 6.62 eV is too damped) along c.", "Up to 8 eV, the mean ε₂ of the transitions between bands has local peaks of 7.6 at 1.7 eV, 6.6 at 2.5 eV and 6.8 at 7.2 eV. For light polarised across c, the ε₂ of the transitions between bands is already over 1 at 0.3 eV, the lowest energy that is looked at, so no onset is given. But it falls under 1 higher up. Counting only energies below 5 eV, it stays there longest from 0.35 eV, and that stretch ends at 1.25 eV. It is over 1 at the plasmon, so no clear window, in which it would stay under 1, opens there.", "Between 0.5 and 5 eV, a small sphere of it in water absorbs with its most prominent peak at 1.21 eV, where its cross-section for each volume is 42 μm² per μm³ and ε is −3.6 + 2.1i for the polarisation that absorbs most. The sphere's plasmon needs ε₁ near −3.5 and a small ε₂.", "From 0.3 eV, the lowest energy that is looked at, to 1.24 eV the crystal is hyperbolic: ε₁ is negative for one polarisation and positive for another, and in both larger in size than ε₂. The loss matters least at 0.78 eV, where ε is −29 + 5.3i across c and 8.0 + 0.53i along c. Its upper end is set by the negative ε₁, and just beyond it ε is −2.0 + 2.2i across c."]}, "run_times": {"this_property": ["r²SCAN single point with independent-particle optics (8 atoms, 432 k-points, 74 empty bands, k·p interpolation between the k-points): 11 min on 4 vCPUs (AMD EPYC)."]}}